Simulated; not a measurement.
{"formula": "Ni2Sc2O7", "space_group": "Fd-3m", "property": "thermal expansion", "method": {"name": "the quasi-harmonic approximation to first order (Grüneisen's relation), by finite displacements in r²SCAN+U", "program": "The DFT code for the forces and stresses, with our own scripts for the phonons and their sums", "known_error": "In our test of r²SCAN on 31 insulators without moments, mostly simple and all bonded in three dimensions, the mean coefficient near 300 K was typically 9% from the measured one, and nine in ten were within 20%."}, "notes": ["The phonons are frozen waves at one special wavevector, in a supercell of 44 atoms, with the crystal pulled and pushed by up to 0.8%.", "The modes and the stiffness are kept as at 0 K, so above 300 K a real crystal's coefficient usually rises further than these do.", "The full quasi-harmonic approximation, which lets the crystal soften as it swells and here, as a simplification, takes each frequency as a straight line in the strain, tends to overshoot in insulators.", "In our test, a finer set of wavevectors typically moved the Grüneisen parameter of a group of modes by under 0.1, but by up to 0.4, and its mean frequency by up to 6%.", "The listed modes are at the volume of 0 K, and their Grüneisen parameters are for pressure from all sides. A single mode's is less sure than a group's, above all at a low frequency.", "Left out are defects, melting and other changes of phase, and any anharmonicity beyond the modes' shift with strain.", "A mean coefficient is over the directions, and at one temperature unless a range is named. The bulk moduli are Reuss's bound. Those at 0 and 300 K are the static lattice's at those temperatures' volumes, so they have only the softening that comes from swelling. The modes are grouped by frequency, and their Grüneisen parameters are weighted by heat capacity. Those, the thermal pressures and any compliances are at the volume of 0 K with zero-point motion, and the mean coefficient is the thermal pressure over three times the modulus there.", "The remaining notes are on the crystal's structure and ground state.", "In a compound of low-spin Fe, Co or Ni without moments, the gap in r²SCAN+U can be too wide as well as too narrow."], "values": {"mean_linear_expansion_at_300_K_1e-6_per_K": 7.5, "mean_linear_expansion_by_temperature_1e-6_per_K": {"100 K": 2.7, "200 K": 5.7, "300 K": 7.5, "400 K": 8.5, "500 K": 9.0, "700 K": 9.6, "1000 K": 9.9, "1300 K": 10.1}, "mean_linear_expansion_from_300_to_1000_K_1e-6_per_K": 9.3, "fully_quasi_harmonic_expansion_at_300_K_1e-6_per_K": 7.8, "mean_gruneisen_parameter_at_300_K": 1.67, "mean_frequency_by_third_of_the_modes_cm-1": {"lowest": 214, "middle": 413, "highest": 634}, "gruneisen_parameter_by_third_of_the_modes": {"lowest": 2.0, "middle": 1.3, "highest": 1.5}, "part_of_mean_expansion_by_third_of_the_modes_1e-6_per_K": {"lowest": 3.9, "middle": 2.0, "highest": 1.5}, "thermal_pressure_at_300_K_MPa_per_K": 5.1, "zero_point_swelling_percent_of_volume": 0.87, "volume_at_300_K_Å3_per_atom": 9.71, "density_at_300_K_g_per_cm3": 4.96, "static_bulk_modulus_GPa": 232, "bulk_modulus_at_0_K_GPa": 225, "bulk_modulus_at_300_K_GPa": 222, "heat_capacity_at_constant_pressure_at_300_K_J_per_K_mol_atoms": 17.9, "specific_heat_at_300_K_J_per_g_K": 0.617, "calculated_wavevectors": [{"at": "X", "modes_as_cm-1_and_gruneisen_parameter": [[121, 4.7], [121, 4.7], [153, 1.5], [153, 1.5], [156, 2.1], [156, 2.1], [160, 2.6], [160, 2.6], [213, 2.48], [213, 2.48], [236, 2.77], [236, 2.77], [243, 1.1], [243, 1.1], [255, 1.07], [255, 1.07], [261, 1.19], [261, 1.19], [271, 1.41], [271, 1.41], [281, 1.23], [281, 1.23], [328, 1.22], [328, 1.22], [329, 1.37], [329, 1.37], [352, 1.55], [352, 1.55], [370, 1.03], [370, 1.03], [395, 1.26], [395, 1.26], [407, 1.13], [407, 1.13], [412, 0.97], [412, 0.97], [455, 1.88], [455, 1.88], [486, 1.29], [486, 1.29], [492, 1.48], [492, 1.48], [520, 1.39], [520, 1.39], [530, 1.31], [530, 1.31], [533, 1.39], [533, 1.39], [533, 1.26], [533, 1.26], [602, 1.22], [602, 1.22], [628, 1.29], [628, 1.29], [650, 1.74], [650, 1.74], [656, 1.73], [656, 1.73], [671, 1.79], [671, 1.79], [698, 1.74], [698, 1.74], [717, 1.61], [717, 1.61], [756, 1.59], [756, 1.59]]}]}, "structure": {"origin_choice": 2, "cell": {"a": 9.452}, "sites": [["Ni", "16c", 0, 0, 0], ["Sc", "16d", 0.5, 0.5, 0.5], ["O", "8b", 0.375, 0.375, 0.375], ["O", "48f", 0.3351, 0.125, 0.125]], "relaxed_in": "r²SCAN+U (U = 2.4 eV on Ni)", "starting_structure": "a guess, made by putting other elements into another crystal's structure, and relaxing or resizing it with learned potentials"}, "ground_state": {"method": "r²SCAN+U", "program": "dft", "energy_above_hull_meV_per_atom": 43, "magnetic_order": "none"}, "notes_on_the_results": {"notes": ["The wavevectors were chosen by the learned potentials PET-OMAD and PET-MAD, which give 7.9 and 7.4 × 10⁻⁶/K for the mean coefficient at 300 K, on structures that the potentials relaxed and DFT didn't. In our tests on smaller cells such a set typically missed a denser one's mean coefficient by 1%, and one time in ten by 4%.", "No mode at these wavevectors has a negative Grüneisen parameter.", "In DFT the crystal has no imaginary mode at the wavevectors that were calculated for these numbers, near the volume that zero-point motion gives it. It is stable throughout the zone in the learned potentials PET-OMAD, PET-MAD and PET-OMat, on structures that the potentials relaxed and DFT didn't.", "A separate calculation of its harmonic spectrum, by frozen waves, found no imaginary mode at its own wavevectors."]}, "run_times": {"this_property": ["The learned potential PET-OMAD, relaxation, and quasi-harmonic phonons in supercells (22-atom unit cell): 1.9 min on 4 vCPUs (Intel Xeon).", "The learned potential PET-MAD, relaxation, and quasi-harmonic phonons in supercells (22-atom unit cell): 2.6 min on 4 vCPUs (Intel Xeon).", "The learned potential PET-OMat, relaxation, and quasi-harmonic phonons in supercells (22-atom unit cell): 1.9 min on 4 vCPUs (Intel Xeon).", "r²SCAN+U single point, 8 runs (22 atoms, 5×5×5 k-mesh): 7 to 12 s each on 4 vCPUs (Intel Xeon), summing to 81 s.", "r²SCAN+U single point, 10 runs (44 atoms, 60 k-points): 25 to 56 s each on 16 vCPUs, summing to 6.8 min.", "Together these used 2.3 vCPU-hours."]}}